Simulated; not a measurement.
{"formula": "ZnS", "space_group": "P3m1", "property": "point defect", "of": {"defect": "O on S's site", "site": ["S", "1a", 0, 0, 0.3442]}, "method": {"name": "r²SCAN supercell at one k-point, searched from several starting structures in PBEsol, corrected for its size, and set against HSE06's band edges", "program": "VASP 6.6.1, with our DFT code for the band edges and the permittivity, and pydefect 0.10.1 for the correction"}, "notes": ["O₂ is taken as no richer than at 1000 K and 1 bar, and all else is at 0 K.", "The remaining notes are on the crystal's structure and ground state.", "The gap in r²SCAN is typically 20 to 30% too narrow, by our tests."], "caution": "Some of these results are doubtful; see the notes after them.", "values": {"host_band_gap_eV": 3.38, "stable_charges": [0], "transition_levels": [], "formation_energy_with_fermi_level_at_valence_band_top_eV": {"0": 0.62, "-1": 4.34, "-2": 8.25}, "formation_energy_with_fermi_level_in_mid_gap_eV": 0.62, "growth_for_these_energies": {"favours_the_defect": "most", "chemical_potentials_from_elements_at_0_K_eV": {"O": -3.27, "S": -1.96}, "in_equilibrium_with": ["solid ZnO from the Materials Project"]}}, "structure": {"cell": {"a": 3.81, "c": 24.91}, "sites": [["Zn", "1a", 0, 0, 0], ["Zn", "1a", 0, 0, 0.2504], ["Zn", "1a", 0, 0, 0.6253], ["Zn", "1b", "1/3", "2/3", 0.1251], ["Zn", "1b", "1/3", "2/3", 0.3755], ["Zn", "1b", "1/3", "2/3", 0.7502], ["Zn", "1c", "2/3", "1/3", 0.5004], ["Zn", "1c", "2/3", "1/3", 0.8751], ["S", "1a", 0, 0, 0.0937], ["S", "1a", 0, 0, 0.3442], ["S", "1a", 0, 0, 0.719], ["S", "1b", "1/3", "2/3", 0.2189], ["S", "1b", "1/3", "2/3", 0.4691], ["S", "1b", "1/3", "2/3", 0.8439], ["S", "1c", "2/3", "1/3", 0.594], ["S", "1c", "2/3", "1/3", 0.9688]], "relaxed_in": "r²SCAN", "starting_structure": "a calculated one from the Materials Project"}, "ground_state": {"method": "r²SCAN", "program": "our DFT code", "energy_above_hull_meV_per_atom": 0, "magnetic_order": "none"}, "notes_on_the_results": {"notes": ["Charges from +2 to −2 were calculated, in a supercell of 112 atoms whose images lie 10.1 Å apart. There, at one mean-value k-point, away from Γ, VASP relaxed 19 defect structures with PBEsol, and then, with r²SCAN, the best at each charge that the defect held. A relaxation stops, often at its first step in the second functional, once it is predicted to gain under 4 meV more in the first or 8 meV in the second, and that gain is counted. One that runs out of steps may have up to 50 meV left. The size correction (after Kumagai and Oba) uses a static permittivity of 8.5 to 8.6 by axis. Of three sites it is on the one that is lowest at a charge of 0, by 0.01 and 0.01 eV in PBEsol. Its other charges were started only there, and on another site its levels may differ. Of the eight sites that S has, only three were calculated.", "Aligned by the mean electrostatic potential, HSE06's valence-band top lies 0.46 eV below r²SCAN's, and its conduction-band bottom 0.19 eV above r²SCAN's, whose gap is 2.73 eV with the supercell's settings. Unless it is said below, a deep level stays put while those edges move, so its depth changes by that edge's shift.", "The defect is neutral at every Fermi level, with no level in the gap. No negative state was found to be stable in the gap (though the crossing (0/−1) lies only 0.33 eV inside the conduction band).", "At a charge of 0, it has 4 Zn at 2.06 Å, where S had 4 Zn at 2.33 Å.", "With the Fermi level at the valence-band top, the formation energy is 1.98 eV at a charge of +2. By these runs that charge is never stable, and in a larger cell the defect may not keep it.", "At a charge of −1 and −2, where it isn't stable, the last carriers may be the band's own, which only so small a cell holds near the defect. An electron that might trap itself beside it wasn't sought. Only the nearest neighbours are listed, so longer bonds may be left out. HSE06 often makes so wide a gap too narrow, by a few tenths of an eV or, in the widest, by over 2 eV, so levels may lie further from one edge or both than is given, and one just inside the true gap may be missed. The edges' error also passes into the formation energies of charged states, and of those with a shallow or localised carrier.", "Another form of this crystal is 1 meV per atom lower, so this one may be unstable to a distortion that this supercell can't hold."], "on_the_method": {"known_error": "This sort of defect wasn't checked systematically, but donors' levels deeper than 0.1 eV were 0.4 eV from measured ones on average, and anion vacancies' 0.6 eV; formation energies were 0.5 eV off for Schottky and Frenkel pairs, nearly all in halides, and a like calculation of neutral oxygen vacancies was 0.8 eV off."}}, "run_times": {"this_property": ["Our DFT code, r²SCAN single point (16 atoms, 36 k-points): 10 s on 4 vCPUs (AMD EPYC).", "Our DFT code, HSE06 single point (16 atoms, 36 k-points): 42 s on 16 vCPUs (AMD EPYC).", "Our DFT code, r²SCAN single point with band energies (16 atoms, 144 k-points, bands at 4 k-points): 22 s on 4 vCPUs (AMD EPYC).", "Our DFT code, r²SCAN DFPT Γ-point phonons, permittivity and Born charges with their ground state (16 atoms, 98 k-points, further k-points of its own for the field's response): 89 s on 16 vCPUs (AMD EPYC).", "pydefect, finite-size charge corrections, 16 runs: 2 to 3 s each on 4 vCPUs (AMD EPYC), summing to 42 s.", "Its runs, timed or not, include those on the perfect crystal, and any on an element, but not those behind its hull of competing phases."]}}